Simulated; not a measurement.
{"formula": "AgCd2InS4", "space_group": "I-42m", "property": "Pockels effect", "method": {"name": "r²SCAN perturbation theory for χ⁽²⁾, the Raman tensors and the Born charges, and r²SCAN+rVV10 finite displacements for the vibrations at Γ, in a clamped cell at 0 K and at low optical frequency", "program": "The DFT code, with our own scripts for combining those by Veithen, Gonze and Ghosez's formula", "known_error": "In our tests on three crystals whose gaps in r²SCAN are under 1.5 eV, CdSe's r was 0.9 times the measured one, GaAs's 1.4 times, and CuCl's had the wrong sign."}, "notes": ["r is in Voigt's notation, with x, y and z along a, b and c. Symmetry gives the entries that aren't listed, and all change sign in the inverted crystal.", "Each largest value is over all polarisations of the light and directions of the field. The field's sense, which isn't given, is the one that makes r positive, and its parts' signs follow that.", "A field E changes the refractive index n by −n³rE/2.", "The remaining notes are on the crystal's structure and ground state.", "r²SCAN+rVV10 puts Cu's and Ag's filled d levels too high, so such a compound's gap is typically 0.6 to 1.1 eV too narrow, and can close."], "structure": {"cell": {"a": 5.864, "c": 11.463}, "sites": [["Ag", "2a", 0, 0, 0], ["Cd", "4d", 0, 0.5, 0.25], ["In", "2b", 0, 0, 0.5], ["S", "8i", 0.2444, 0.2444, 0.377]], "relaxed_in": "r²SCAN+rVV10", "starting_structure": "a calculated one from the Alexandria database"}, "values": {"largest_r_pm_per_V": 3.45, "largest_n3r_pm_per_V": 50.6, "largest_n3r_over_the_permittivity_along_the_field_pm_per_V": 5.51, "of_the_largest_r": {"light_polarised": "at θ = 56° from z and φ = 45° from x", "field": "at θ = 52° from z and φ = 45° from x", "electrons_part_pm_per_V": 1.68, "ions_part_pm_per_V": 1.77, "clamped_permittivity_along_the_field": 9.18, "vibrations_that_give_most": [{"frequency_cm-1": 235, "part_pm_per_V": 0.96, "kinetic_energy": "77% on S and 11% on Cd"}, {"frequency_cm-1": 214, "part_pm_per_V": 0.94, "kinetic_energy": "79% on S and 16% on Cd"}]}, "r_pm_per_V": {"r63": 3.1, "r41": 2.93}, "electrons_parts_pm_per_V": {"r63": 1.44, "r41": 1.46}, "ions_parts_pm_per_V": {"r63": 1.65, "r41": 1.47}, "refractive_indices_for_light_polarised": {"across c": 2.451, "along c": 2.438}}, "ground_state": {"method": "r²SCAN+rVV10", "program": "dft", "energy_above_hull_meV_per_atom": 5, "magnetic_order": "none"}, "notes_on_the_results": {"notes": ["The electrons' response keeps r²SCAN's own gap, which is about 1.1 eV on its k-mesh, though a mesh can miss the band edges. The cell is clamped, as above its acoustic resonances, so the part that a piezoelectric strain adds is left out.", "The product n³r is largest for about the same light and field as r.", "The ratio of n³r to the clamped permittivity along the field is largest for about the same light and field as r."]}, "run_times": {"this_property": ["r²SCAN DFPT Raman tensors and χ⁽²⁾ with their ground state (8 atoms, 4×4×4 k-mesh, 9×9×9 k-mesh for the density and further k-points of its own for the field's response): 6.1 min on 16 vCPUs (AMD EPYC).", "r²SCAN+rVV10 finite-difference Γ-point phonons with their ground state (8 atoms, 147 k-points): 54 s on 16 vCPUs (AMD EPYC).", "r²SCAN DFPT permittivity and Born charges with their ground state (8 atoms, 147 k-points, 8×8×8 k-mesh for the density and further k-points of its own for the field's response): 34 s on 16 vCPUs (AMD EPYC).", "Together these used 2.0 vCPU-hours."]}}